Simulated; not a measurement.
{"formula": "Hf2FeRh", "space_group": "Fm-3m", "property": "magnetocrystalline anisotropy and orbital moments", "method": {"name": "r²SCAN with spin–orbit coupling, in the projected form, by second variation, summed by tetrahedra", "program": "dft", "known_error": "On 20 ferromagnetic metals in our tests, given their measured structures and orders, it had the measured easy direction for 16 and the anisotropy constant within a factor of two for 10, but another order can reverse its sign. r²SCAN has no unique form for spins that can tilt. On 60 random magnets with small cells, in the DFT code but with smearing, older PAW data and coarser k-meshes, the spin–orbit part in its multicollinear form, which we trust less, differed from the projected form's by a median of 21%, and had the other sign for 6. In the projected form, second variation came within 10% of self-consistent runs for 56 of the 58 of those that had both."}, "notes": ["With so heavy an element, second variation can be a third off a self-consistent result.", "The anisotropy is for 0 K, and includes the dipolar energy. We haven't tested the orbital moments against measurements.", "The remaining notes are on the crystal's structure and ground state.", "r²SCAN puts the magnetic metals Cr, Fe and Co too low in energy beside many of their compounds, so one that has been made can seem unstable, most of all where that element is among its competing phases.", "r²SCAN can give a metal moments that are too large, or that the real one lacks, and can choose the wrong order."], "caution": "The crystal's structure or ground state is in some doubt; see the notes after the results.", "structure": {"cell": {"a": 6.424}, "sites": [["Hf", "8c", 0.25, 0.25, 0.25], ["Fe", "4a", 0, 0, 0], ["Rh", "4b", 0.5, 0.5, 0.5]], "relaxed_in": "r²SCAN", "starting_structure": "a calculated one from the Materials Project"}, "values": {"anisotropy_constant_MJ_per_m3": 0.44, "anisotropy_energy_meV_per_magnetic_atom": 0.18, "easy_axis": "c", "direction_is_clear_of_the_k_point_error": true, "orbital_moments_μB": {"spins along c": {"Fe": 0.018, "Rh": 0.021}, "spins along a": {"Fe": 0.022, "Rh": 0.005}}}, "ground_state": {"method": "r²SCAN", "program": "dft", "energy_above_hull_meV_per_atom": 44, "magnetic_order": "antiferromagnetic", "kind_of_order_is_decided_in_this_method": false}, "notes_on_the_results": {"notes": ["In the calculated order, spins are opposed in 2/3 of the Fe–Fe pairs at 4.54 Å and in none at 6.42 Å. The real crystal's pattern can be another.", "Spin–orbit coupling is added to the collinear state by second variation. In r²SCAN the spin moments within atomic spheres are Fe ±1.67, Rh ±0.13 μB.", "The easy axis is c. Spins at right angles to it, along a, cost 0.181 meV per magnetic atom more, so K = 0.44 MJ/m³, to within about 0.05 from the k-points and how they are summed. The order has less symmetry than the crystal, and this is for the domain whose spins are reversed by the shortest step along [011] and kept by that along [110].", "In meV per magnetic atom, the energy along a less that along c is made of +0.188 from spin–orbit coupling in second variation with smearing, +0.001 from removing the smearing and −0.007 from the dipolar fields between the atoms (without a sample's shape). Half the change in each element's spin–orbit energy is Hf +0.377, Fe −0.093, Rh −0.090. That splits what two elements cause together equally between them, and would add up to the first part if second order were exact.", "Orbital moments are means over a site's atoms, projected on orthogonalised (Löwdin) atomic orbitals, in second variation, and positive where parallel to the atom's spin.", "The dipolar part is summed over the spin density of the run without spin–orbit coupling. It leaves out each atom's field on itself, taking an atom to be all the points that lie nearest to it.", "In its projected form, r²SCAN sees the spin density only along the direction that is being tested, so a tilt of the spins away from that direction has no exchange field.", "The finest k-mesh has 2,048 points. The directions' energies are summed on it by tetrahedra, which have no smearing but converge more slowly with the k-mesh. The density, the spin and orbital moments and the elements' shares have a Gaussian smearing of 0.1 eV. The PAW data and the cutoff, of 561 eV, are the defaults of the DFT code.", "The remaining notes are on the crystal's structure and ground state.", "Another structure of this formula, one from Alexandria in space group P4/mmm, lies 29 meV per atom below the crystal.", "The magnetic order is undecided, since the lowest states are too close to rank with confidence.", "In its magnetic order, a distortion strains the crystal by up to 0.2%, which is averaged out in the structure that is given."]}, "run_times": {"this_property": ["r²SCAN single point (8 atoms, 256 k-points, spin-polarised): 60 s on 4 vCPUs (Intel Xeon).", "NumPy and SciPy, dipolar sum over the spin density: 10 s on 4 vCPUs (Intel Xeon).", "r²SCAN single point with force-theorem magnetic anisotropy, continued from the converged state (8 atoms, 256 k-points, 2,048-point k-mesh for the non-self-consistent bands, spin-polarised): 10 min on 4 vCPUs (Intel Xeon).", "Together these used 45 vCPU-minutes."]}}